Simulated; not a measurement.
{"formula": "AgMnO3", "space_group": "Cmmm", "property": "magnetic moments under pressure", "method": {"name": "r²SCAN+U (U = 1.7 eV on Mn), from cells of slightly less and more volume with the shape and atoms relaxed, at 0 K", "program": "dft", "known_error": "In our tests of r²SCAN on three strongly magnetic metals, the net moment's fall with pressure was within 12% of the measured one in two of them, but three times too small in YFe₂, and in 29 crystals whose d ln m/d ln V was 1 or more, another meta-GGA found no magnetic order in half, and typically differed by a factor of two in the rest."}, "notes": ["The remaining notes are on the crystal's structure and ground state.", "r²SCAN+U can choose the wrong magnetic order, or give one to a crystal that really has none."], "caution": "Some of these results are doubtful; see the notes after them.", "structure": {"cell": {"a": 7.229, "b": 10.354, "c": 2.902}, "sites": [["Ag", "2a", 0, 0, 0], ["Ag", "2b", 0.5, 0, 0], ["Mn", "4f", 0.25, 0.25, 0.5], ["O", "4j", 0, 0.1798, 0.5], ["O", "8p", 0.2047, 0.3637, 0]], "relaxed_in": "r²SCAN+U (U = 1.7 eV on Mn)", "starting_structure": "a calculated one from the Alexandria database"}, "values": {"log_moment_slope_with_log_volume": 1.29, "hydrostatic_bulk_modulus_GPa": 166}, "ground_state": {"method": "r²SCAN+U", "program": "dft", "energy_above_hull_meV_per_atom": 44, "magnetic_order": "ferrimagnetic"}, "notes_on_the_results": {"notes": ["With 2% less and more volume (steps of 0.02 in ln V), and the shape and atoms relaxed, in the same magnetic order, the pressure changes by +3.48 and −3.16 GPa, which is a bulk modulus of 166 GPa. Each 1% of volume changes a by 0.32%, b by 0.30% and c by 0.38%.", "The integral of the spin density's size, which is 0.81 μB per atom, changes by −2.59% when squeezed and by +2.55% when stretched, so d ln m/d ln V is 1.29. The net moment changes by +0.024 and −0.021 μB per formula unit.", "In this method a strain lowers the structure's energy, so it is mechanically unstable, and these results are for it with its symmetry kept.", "The remaining notes are on the crystal's structure and ground state.", "The crystal comes out as a metal with its U, which suits insulators: a U favours moments, and an order of charges or orbitals that would open a gap can be missed."]}, "run_times": {"this_property": ["r²SCAN+U relaxation in a fixed cell, 6 runs (10 atoms, 864 k-points, spin-polarised): from 39 s to 53 s (both of those: 3 steps) on 16 vCPUs (Intel Xeon), summing to 4.6 min."]}}